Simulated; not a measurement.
{"formula": "NaTl2Ni2F7", "space_group": "I4/mmm", "property": "effective masses", "method": {"name": "r²SCAN+U without spin–orbit coupling or phonons, as the bare bands' conductivity masses, averaged over each edge's carriers at 300 K", "program": "The DFT code and BoltzTraP2 26.3.1", "known_error": "We have no test on magnets, whose masses depend strongly on the functional and the U."}, "notes": ["A carrier's mass is the harmonic mean over directions.", "The distance to the next band is the least at one k-point, among the states within 0.1 eV of the edge.", "The masses are averaged over magnetic domains.", "Spin–orbit coupling on its heavy atoms can change the masses markedly.", "The moments are held in their order, which a real crystal may have lost at 300 K. Another order, even of nearly the same energy, can halve or double a heavy mass.", "Values are capped at 50 mₑ. A heavier mass is only rough, and the interpolation's noise can make it far too light.", "These masses can depend strongly on the U, and with the same U two codes differed by a quarter in one of our tests. Real carriers in such a crystal may hop as small polarons, which are left out.", "The remaining notes are on the crystal's structure and ground state.", "In our tests on five chlorides and bromides, the gap in r²SCAN with a U was up to 1.5 eV too narrow. We have tested no fluoride, whose gap may be several eV too narrow.", "With spin–orbit coupling a gap in r²SCAN+U is usually too narrow, so it needn't be nearer the real one than the gap without.", "r²SCAN+U can choose the wrong magnetic order, or give one to a crystal that really has none."], "structure": {"cell": {"a": 3.999, "c": 21.936}, "sites": [["Na", "2a", 0, 0, 0], ["Tl", "4e", 0, 0, 0.1837], ["Ni", "4e", 0, 0, 0.4106], ["F", "2b", 0, 0, 0.5], ["F", "4e", 0, 0, 0.3198], ["F", "8g", 0, 0.5, 0.0861]], "relaxed_in": "r²SCAN+U (U = 2.4 eV on Ni)", "starting_structure": "a calculated one from the Alexandria database"}, "values": {"electron_mass_mₑ": 0.83, "electron_masses_by_direction_mₑ": {"in the ab plane": 0.57, "along c": 7.6}, "electron_density_of_states_mass_mₑ": 2.4, "effective_density_of_conduction_states_at_300_K_per_cm3": 9.1e+19, "distance_to_the_next_conduction_band_of_its_spin_eV": 0.0, "hole_mass_mₑ": 2.0, "hole_masses_by_direction_mₑ": {"in the ab plane": 1.4, "along c": "over 50"}, "hole_density_of_states_mass_mₑ": 5.9, "effective_density_of_valence_states_at_300_K_per_cm3": 3.6e+20, "distance_to_the_next_valence_band_of_its_spin_eV": 0.0}, "ground_state": {"method": "r²SCAN+U", "program": "dft", "energy_above_hull_meV_per_atom": 28, "magnetic_order": "antiferromagnetic"}, "notes_on_the_results": {"notes": ["Holes: 1.36 mₑ in the ab plane and over 190 along c, with a harmonic mean of 2.03. Their density-of-states mass, with all bands and valleys, is 5.91 mₑ. At the edge's own wavevector, the next band of its spin lies 0.03 eV lower. Among the states within 0.1 eV of the edge, that vertical distance falls to zero.", "The magnetic cell is twice as large as the crystal's primitive cell. That folds the bands, so the next band can be the same one, brought from another wavevector."]}, "run_times": {"this_property": ["r²SCAN+U single point with band energies, 7 runs (24 atoms, 128 k-points, spin-polarised): from 8 s (bands at 2 k-points) to 2.6 min (bands at 320 k-points) on 16 vCPUs, summing to 9.5 min.", "BoltzTraP2, band interpolation and Boltzmann transport (24 atoms, 16 bands, 637 irreducible k-points): 21 s on 4 vCPUs (AMD EPYC).", "Together these used 2.6 vCPU-hours."]}}